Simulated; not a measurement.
{"series": "Capture at the levels of C_i–H_i in silicon", "what_changes": "the charge", "about": "These values are gathered from the members' own records, and the series may have further members that aren't given here. A pair of members is compared in the methods that have both. The methods disagree on it if two put it in opposite orders, each by more than any stated margin, and it's otherwise too close to tell if one is within that margin. Signs are counted likewise. A percentage is null where the mean size is within the margin. Agreement between methods doesn't show that they're right.", "quantities": [{"quantity": "the level above the valence band, in eV", "methods_and_checks": ["DFT, in supercells of 120 to 224 sites, with the screened hybrid HSE06, r²SCAN with 1/ε∞ of exact exchange (DD-r²SCAN), the middle-range hybrid HISS and plain r²SCAN. Each has its own band edges and its own curves, along the line between the two charges' minima. A small v is a vacancy. HSE06's levels passed their lab check, missing 55 measured ones, mostly in Si, Ge and GaN, by 0.13 eV on average (10% of the gap), while HISS's and r²SCAN's failed it. HSE06's differences within a host missed by 0.14 eV, nearly their own mean size, its only three in oxides were about 0.4 eV too shallow, and no gate oxide or silicon nitride was checked."], "members": [{"member": "(+1/0)", "note": "Its own record has further notes.", "HSE06": 0.58, "DD-r²SCAN": 0.51, "HISS": 0.76, "r²SCAN": 0.31}, {"member": "(0/-1)", "note": "It's outside the gap in r²SCAN.", "HSE06": 1.07, "DD-r²SCAN": 1.08, "HISS": 1.4, "r²SCAN": 0.81}], "agreement": {"margin": 0.03, "all methods": {"on_each_member's_sign": {"agree": 2, "disagree": 0}, "on_each_pair's_order": {"agree": 1, "disagree": 0}}, "DD-r²SCAN against HSE06": {"on_each_member's_sign": {"agree": 2, "disagree": 0}, "on_each_pair's_order": {"agree": 1, "disagree": 0}, "mean_difference": -0.03, "mean_absolute_difference_as_percent_of_the_mean_size": 4.8, "mean_absolute_difference_in_changes_between_members_as_percent_of_their_mean_size": 16.3}, "HISS against HSE06": {"on_each_member's_sign": {"agree": 2, "disagree": 0}, "on_each_pair's_order": {"agree": 1, "disagree": 0}, "mean_difference": 0.255, "mean_absolute_difference_as_percent_of_the_mean_size": 30.9, "mean_absolute_difference_in_changes_between_members_as_percent_of_their_mean_size": 30.6}, "r²SCAN against HSE06": {"on_each_member's_sign": {"agree": 2, "disagree": 0}, "on_each_pair's_order": {"agree": 1, "disagree": 0}, "mean_difference": -0.265, "mean_absolute_difference_as_percent_of_the_mean_size": 32.1, "mean_absolute_difference_in_changes_between_members_as_percent_of_their_mean_size": 2.0}}}, {"quantity": "the mean of the two charges' relaxation energies, in eV", "methods_and_checks": ["DFT, in supercells of 120 to 224 sites, with the screened hybrid HSE06, r²SCAN with 1/ε∞ of exact exchange (DD-r²SCAN), the middle-range hybrid HISS and plain r²SCAN. Each has its own band edges and its own curves, along the line between the two charges' minima. A small v is a vacancy. These missed their lab check: 20 in HSE06, mostly in GaN, were too large by 0.17 eV on average (53% of their mean), as an offset and not a factor, though changes within a host were good to 28%."], "members": [{"member": "(+1/0)", "note": "Its own record has further notes.", "HSE06": 0.14, "DD-r²SCAN": 0.14, "HISS": 0.15, "r²SCAN": 0.12}, {"member": "(0/-1)", "HSE06": 0.2, "DD-r²SCAN": 0.19, "HISS": 0.23, "r²SCAN": 0.15}], "agreement": {"margin": 0.03, "all methods": {"on_each_member's_sign": {"agree": 2, "disagree": 0}, "on_each_pair's_order": {"agree": 0, "disagree": 0, "too_close_to_tell": 1}}, "DD-r²SCAN against HSE06": {"on_each_member's_sign": {"agree": 2, "disagree": 0}, "on_each_pair's_order": {"agree": 1, "disagree": 0}, "mean_difference": -0.005, "mean_absolute_difference_as_percent_of_the_mean_size": 2.9, "mean_absolute_difference_in_changes_between_members_as_percent_of_their_mean_size": 16.7}, "HISS against HSE06": {"on_each_member's_sign": {"agree": 2, "disagree": 0}, "on_each_pair's_order": {"agree": 1, "disagree": 0}, "mean_difference": 0.02, "mean_absolute_difference_as_percent_of_the_mean_size": 11.8, "mean_absolute_difference_in_changes_between_members_as_percent_of_their_mean_size": 33.3}, "r²SCAN against HSE06": {"on_each_member's_sign": {"agree": 2, "disagree": 0}, "on_each_pair's_order": {"agree": 0, "disagree": 0, "too_close_to_tell": 1}, "mean_difference": -0.035, "mean_absolute_difference_as_percent_of_the_mean_size": 20.6, "mean_absolute_difference_in_changes_between_members_as_percent_of_their_mean_size": 50.0}}}]}